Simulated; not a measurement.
{"formula": "Na2Fe2Cl7", "space_group": "P2_1", "property": "orbital make-up of the electronic states", "method": {"name": "r²SCAN+U+rVV10 (U = 2.5 eV on Fe), with Löwdin's projections of the states", "program": "our DFT code", "known_error": "In our tests on eleven compounds of Cr to Ni, VASP's U, which acts on other orbitals than our DFT code's, gave the d states 1 to 9 points more of the valence edge, in one made the lowest empty state another band's, and moved the d states' centre up by up to 0.4 eV and the anion's p down by up to 0.6 in the five where those were compared, while another choice of orbitals often changes a share by 10 to 60% of itself."}, "notes": ["Our DFT code projects the states on free atoms' orbitals, made orthogonal by Löwdin's method, and our own script averages over energy, so counts and shares are approximate.", "A shell's centre is the mean energy of the middle 80% of its filled states, over all its element's atoms, and its marks are the means around their 10% and 90% points. Its count includes its share of the bonds, so a formally empty shell has one too.", "Energies are from the valence-band top, and states are counted down to −12 eV, or −17 for Cl 3p. A shell may have gaps between its marks, so its centre is a mean and needn't be a level. Weight in a distant band can pull a mark far out, and the centre too.", "The U lowers the filled states of the shell that it acts on and raises the empty ones, so these figures depend on its size.", "The shares of the highest filled and the lowest empty state are means over any states that are degenerate with them. Those within 0.3 eV can differ, since a flatter band nearby can outweigh that state.", "The rest of the states lies in shells that aren't named, such as most elements' outer s, or in no orbital, as between the atoms. Most metals' empty p shells aren't projected on, so their neighbours' counts and shares take in part of that weight.", "The remaining notes are on the crystal's structure and ground state.", "In our tests on five chlorides and bromides, the gap in r²SCAN with a U was up to 1.5 eV too narrow.", "r²SCAN+U+rVV10 can choose the wrong magnetic order, or give one to a crystal that really has none.", "With a U, an order of the d orbitals can distort a crystal far more than it really does."], "caution": "The crystal's structure or ground state is in some doubt; see the notes after the results.", "values": {"filled_shells": {"Fe 3d": {"electrons_per_atom": 6.0, "centre_eV": -4.92, "lower_mark_eV": -7.3, "upper_mark_eV": -1.1}, "Cl 3p": {"electrons_per_atom": 5.6, "centre_eV": -2.56, "lower_mark_eV": -4.4, "upper_mark_eV": -1.4}}, "shares_within_0.3_eV_of_the_valence_band_top_percent": {"Fe 3d": 79, "Cl 3p": 20, "the rest": 1}, "shares_within_0.3_eV_of_the_conduction_band_bottom_percent": {"Fe 3d": 79, "Cl 3p": 18, "the rest": 3}, "shares_of_the_highest_filled_state_percent": {"Fe 3d": 80, "Cl 3p": 19, "the rest": 1}, "shares_of_the_lowest_empty_state_percent": {"Fe 3d": 86, "Cl 3p": 12, "the rest": 2}, "other_spins_edge_below_the_valence_band_top_eV": 0.86, "other_spins_edge_above_the_conduction_band_bottom_eV": 2.01, "top_and_bottom_have_opposite_spins": true}, "structure": {"cell": {"a": 6.407, "b": 12.933, "c": 7.114, "beta": 96.57}, "sites": [["Na", "2a", 0.0754, 0, 0.1315], ["Na", "2a", 0.1741, 0.174, 0.6288], ["Fe", "2a", 0.3084, 0.4697, 0.4757], ["Fe", "2a", 0.4252, 0.7193, 0.8667], ["Cl", "2a", 0.1115, 0.5436, 0.2235], ["Cl", "2a", 0.1772, 0.6428, 0.6648], ["Cl", "2a", 0.2028, 0.3742, 0.7235], ["Cl", "2a", 0.2599, 0.8148, 0.052], ["Cl", "2a", 0.3377, 0.01, 0.4624], ["Cl", "2a", 0.3421, 0.2976, 0.2943], ["Cl", "2a", 0.4012, 0.0973, 0.9643]], "relaxed_in": "r²SCAN+U+rVV10 (U = 2.5 eV on Fe)", "starting_structure": "a calculated one from the Alexandria database"}, "ground_state": {"method": "r²SCAN+U+rVV10", "program": "our DFT code", "energy_above_hull_meV_per_atom": 66, "magnetic_order": "ferrimagnetic"}, "notes_on_the_results": {"notes": ["The remaining notes are on the crystal's structure and ground state.", "The crystal's relaxation moved far from the starting structure.", "The crystal's relaxation began in space group P2_1/c with 22 atoms in the primitive cell, and didn't keep that symmetry.", "In rougher runs, whose k-points may differ, another magnetic order lies only 0.3 meV per Fe below the one that is given, and has a gap in r²SCAN+U+rVV10 that is about 0.4 eV wider.", "Against the structure on which the magnetic orders were first compared, the lowest one's relaxation shifts atoms by up to 1.18 Å.", "The electrons with a U may settle in several states, and this is the lowest that a search found in this cell."]}, "run_times": {"this_property": ["Our DFT code, r²SCAN+U+rVV10 single point with density of states (22 atoms, 48 k-points, 360-point k-mesh for the density of states, spin-polarised): 3.6 min on 16 vCPUs (AMD EPYC)."]}}